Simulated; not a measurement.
{"formula": "SrPdBi2", "space_group": "P4/nmm", "property": "electric field gradients and quadrupole couplings", "method": {"name": "r²SCAN+rVV10", "program": "our DFT code", "known_error": "In our tests on 74 crystals, 83 quadrupole couplings of various elements lay typically 10% from the measured ones, and within 25% four times in five, though small ones can be far off."}, "notes": ["The gradients are for atoms at rest. Vzz is the tensor's principal value of largest size. A coupling is the size of eQVzz/h, for the isotope's tabulated quadrupole moment Q (Stone, IAEA, INDC(NDS)-0833, 2021, and for Bi arXiv:2503.19488). A site's number counts its element's sites in the structure's order. The gradients are calculated with harder PAW data than usual, which can change the gradients at elements other than Bi by about a tenth.", "Spin–orbit coupling is left out, which can move the gradients at and beside Bi. In our tests it moved some heavy elements' by next to nothing, and Bi's in Bi₂Se₃ by over half.", "The gradient at Pd is what is left of large parts that cancel. In our repeats of gradients over 0.3 × 10²¹ V/m² that passed our other checks, our DFT code's and VASP's sizes differed by over a quarter at 3 of 36 sites of Pd and 12 of 55 of Pt."], "caution": "Some of these results are doubtful; see the notes after them.", "values": {"sites": {"Sr": {"Vzz_1e21_V_per_m2": -1.78, "asymmetry": 0.0, "isotope": "87Sr", "quadrupole_coupling_size_MHz": 13.1, "highest_NQR_line_MHz": 2.18}, "Pd": {"Vzz_1e21_V_per_m2": 2.99, "asymmetry": 0.0, "isotope": "105Pd", "quadrupole_coupling_size_MHz": 47.7, "highest_NQR_line_MHz": 14.3}, "Bi1": {"Vzz_1e21_V_per_m2": -87.7, "asymmetry": 0.0, "Vzz_axis": "along c", "isotope": "209Bi", "quadrupole_coupling_size_MHz": 895, "highest_NQR_line_MHz": 149}, "Bi2": {"Vzz_1e21_V_per_m2": 28.3, "asymmetry": 0.0, "Vzz_axis": "along c", "isotope": "209Bi", "quadrupole_coupling_size_MHz": 289, "highest_NQR_line_MHz": 48.1}}}, "structure": {"origin_choice": 2, "cell": {"a": 4.683, "c": 10.279}, "sites": [["Sr", "2c", 0.25, 0.25, 0.2428], ["Pd", "2a", 0.75, 0.25, 0], ["Bi", "2b", 0.75, 0.25, 0.5], ["Bi", "2c", 0.25, 0.25, 0.8583]], "relaxed_in": "r²SCAN+rVV10", "starting_structure": "a calculated one from the Alexandria database"}, "ground_state": {"method": "r²SCAN+rVV10", "program": "our DFT code", "energy_above_hull_meV_per_atom": 32, "magnetic_order": "none"}, "notes_on_the_results": {"notes": ["By Löwdin's projections, Bi1's p orbital along the axis of Vzz holds 1.39 electrons, and the two across it 0.97 each on average; Bi2's p orbital along the axis of Vzz holds 1.05 electrons, and the two across it 1.18 each on average. These counts move charge from anions to cations, so they compare only between sites with like neighbours, and to about 0.03 electron. In our tests such counts followed large changes of a gradient, but not always those of about 10%.", "At Sr and Pd, a coarser mesh of k-points may change the gradient by up to a quarter, or by 0.04 × 10²¹ V/m² where it is small."]}, "run_times": {"this_property": ["Our DFT code, r²SCAN+rVV10 single point with electric field gradients, 2 runs (8 atoms, 800 eV cutoff): 25 s (800 k-points) and 43 s (1,800 k-points) on 16 vCPUs (AMD EPYC).", "Our DFT code, r²SCAN+rVV10 single point (8 atoms, 384 k-points): 23 s on 4 vCPUs (AMD EPYC).", "Together these used 20 vCPU-minutes."]}}